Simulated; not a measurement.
{"formula": "Rb2LiCoBr6", "space_group": "P-3m1", "property": "orbital make-up of the electronic states", "method": {"name": "r²SCAN+U+rVV10 (U = 2.3 eV on Co), with Löwdin's projections of the states", "program": "our DFT code", "known_error": "In our tests on eleven compounds of Cr to Ni, VASP's U, which acts on other orbitals than our DFT code's, gave the d states 1 to 9 points more of the valence edge, in one made the lowest empty state another band's, and moved the d states' centre up by up to 0.4 eV and the anion's p down by up to 0.6 in the five where those were compared, while another choice of orbitals often changes a share by 10 to 60% of itself."}, "notes": ["Our DFT code projects the states on free atoms' orbitals, made orthogonal by Löwdin's method, and our own script averages over energy, so counts and shares are approximate.", "A shell's centre is the mean energy of the middle 80% of its filled states, over all its element's atoms, and its marks are the means around their 10% and 90% points. Its count includes its share of the bonds, so a formally empty shell has one too.", "Energies are from the valence-band top, and states are counted down to −12 eV, or −17 for Rb 4p and Br 4p. A shell may have gaps between its marks, so its centre is a mean and needn't be a level. Weight in a distant band can pull a mark far out, and the centre too.", "The U lowers the filled states of the shell that it acts on and raises the empty ones, so these figures depend on its size.", "The shares of the highest filled and the lowest empty state are means over any states that are degenerate with them. Those within 0.3 eV can differ, since a flatter band nearby can outweigh that state.", "The rest of the states lies in shells that aren't named, such as most elements' outer s, or in no orbital, as between the atoms. Most metals' empty p shells aren't projected on, so their neighbours' counts and shares take in part of that weight.", "These states are calculated without spin–orbit coupling, which would split Br 4p and Rb 4p.", "The remaining notes are on the crystal's structure and ground state.", "A non-collinear magnetic order, of which none was calculated, may be lower.", "In our tests on five chlorides and bromides, the gap in r²SCAN with a U was up to 1.5 eV too narrow.", "r²SCAN+U+rVV10 can choose the wrong magnetic order, or give one to a crystal that really has none."], "caution": "The crystal's structure or ground state is in some doubt; see the notes after the results.", "values": {"filled_shells": {"Rb 4p": {"electrons_per_atom": 6.0, "centre_eV": -9.47, "lower_mark_eV": -9.5, "upper_mark_eV": -9.4}, "Co 3d": {"electrons_per_atom": 7.1, "centre_eV": -4.6, "lower_mark_eV": -6.0, "upper_mark_eV": -1.7}, "Br 4p": {"electrons_per_atom": 5.6, "centre_eV": -1.53, "lower_mark_eV": -3.2, "upper_mark_eV": -0.4}}, "shares_within_0.3_eV_of_the_valence_band_top_percent": {"Br 4p": 96, "Co 3d": 3, "the rest": 1}, "shares_within_0.3_eV_of_the_conduction_band_bottom_percent": {"Co 3d": 57, "Br 4p": 42, "the rest": 2}, "shares_of_the_highest_filled_state_percent": {"Br 4p": 99}, "shares_of_the_lowest_empty_state_percent": {"Co 3d": 60, "Br 4p": 37, "the rest": 2}}, "structure": {"cell": {"a": 7.299, "c": 6.246}, "sites": [["Rb", "2d", "1/3", "2/3", 0.2625], ["Li", "1a", 0, 0, 0], ["Co", "1b", 0, 0, 0.5], ["Br", "6i", 0.1642, 0.8358, 0.7345]], "relaxed_in": "r²SCAN+U+rVV10 (U = 2.3 eV on Co)", "starting_structure": "a calculated one, made by putting other elements into a structure from the Materials Project or the Crystallography Open Database and relaxing it with the learned potential PET-OMat"}, "ground_state": {"method": "r²SCAN+U+rVV10", "program": "our DFT code", "energy_above_hull_meV_per_atom": 66, "magnetic_order": "antiferromagnetic"}, "notes_on_the_results": {"notes": ["The highest energy at which Rb 4p holds most of the states is −9.42 eV, and the next band begins 3.40 eV above that.", "The remaining notes are on the crystal's structure and ground state.", "In its magnetic order, a distortion strains the crystal by up to 0.4%, which is averaged out in the structure that is given.", "The electrons with a U may settle in several states, and this is the lowest that a search found in this cell."]}, "run_times": {"this_property": ["Our DFT code, r²SCAN+U+rVV10 single point with density of states (20 atoms, 5×5×5 k-mesh, 9×9×9 k-mesh for the density of states, spin-polarised): 7.8 min on 16 vCPUs (Intel Xeon)."]}}